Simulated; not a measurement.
{"material": "Si₀.₅₃₁₂₅Ge₀.₄₆₈₇₅/Si₀.₈₄₃₇₅Ge₀.₁₅₆₂₅ on Si₀.₅₃₁₂₅Ge₀.₄₆₈₇₅(001)", "family": "junctions of silicon, germanium and tin", "design": {"substrate": "Si0.53125Ge0.46875", "face": "001", "first": "Si0.53125Ge0.46875", "second": "Si0.84375Ge0.15625"}, "junction": "Si₀.₅₃₁₂₅Ge₀.₄₆₈₇₅/Si₀.₈₄₃₇₅Ge₀.₁₅₆₂₅ on Si₀.₅₃₁₂₅Ge₀.₄₆₈₇₅(001)", "substrate": "Si0.53125Ge0.46875", "face": "001", "method": "VASP. Each layer is strained to the substrate's lattice and relaxed in r²SCAN+rVV10. Its band edges are HSE06's, plus the shift that spin–orbit coupling gives the valence edge in r²SCAN. A superlattice of the two, relaxed in r²SCAN, lines them up. An alloy's conduction edge is the centre of its lowest unfolded valley. Its valence edge comes from the centre of its cell's three top levels, split again by the standard three-band formula, with its parents' calculated splitting under this strain and the cell's own strength of spin–orbit coupling.", "check_against_measurements": {"summary": "Against 19 measured junctions on (001), the barrier for holes missed by 0.10 eV on average, which passed narrowly. Most were measured by only one laboratory each, 17 have pure silicon as one side, and only three differ in tin, by up to 10%. The four barriers for electrons all join silicon to alloys with at most 35% germanium, so those in germanium-rich or tin alloys are unchecked, as are junctions of germanium with its tin alloys, the (110) face and the gaps.", "properties": {"barrier for holes": {"bar": "met", "least_change_taken_as_resolved": "0.2 eV"}, "barrier for electrons": {"bar": "missed, with only four measured junctions against the six needed, though those were 0.05 eV off on average", "least_change_taken_as_resolved": "0.2 eV"}}}, "limits": "The atoms are at rest and the interfaces abrupt. Each layer is taken as coherent and uniform, whether or not it could be grown so. This method's gaps are mostly too small, by up to about 0.3 eV in cubic III–V compounds, 0.5 in cubic II–VI ones and 0.9 in ZnO, so it can close a narrow gap that is really open. Against the centre of the top levels in cells of 256 atoms, in r²SCAN without spin–orbit coupling, an alloy's valence edge was mostly within 0.04 eV, but up to 0.12 too low in alloys of very unlike anions, whose highest, partly localised level lay up to 0.18 above it. The small cell also mixes the valleys, so the conduction edge can lie 0.3 eV above the cell's lowest level, and is then uncertain by about 0.1.", "definition": "A barrier is the step in energy that a carrier meets in passing from the first layer into the second, as the mean of the superlattice's two interfaces. For electrons it is the second layer's conduction edge less the first's, and for holes the first layer's valence edge less the second's.", "barriers_eV": {"HSE06": {"electrons": -0.282, "holes": 0.13}, "HSE06 with spin–orbit coupling": {"electrons": -0.282, "holes": 0.177}}, "alignment_as_calculated": "of type II, with electrons in the second layer and holes in the first, whose edges lie 0.69 eV apart, though its smaller barrier is near enough to zero for the method's error to change the type", "first_layer": {"material": "Si0.53125Ge0.46875", "cell": "one special quasirandom structure of 32 atoms", "unstrained_a_by_Vegards_law_A": 5.534, "mean_strain_in_plane_percent": 0.0, "strain_along_growth_axis_percent": -0.23, "mean_tensile_stress_in_plane_GPa": 0.3, "mean_bond_lengths_A": {"Ge–Ge": 2.437, "Si–Ge": 2.397, "Si–Si": 2.359}, "band_gap_eV": {"HSE06": 1.031, "HSE06 with spin–orbit coupling": 0.975}, "HSE06_valleys_above_conduction_edge_eV": {"Δ": [0.05, 0.05, 0.0], "X": [0.18, 0.18, 0.13], "L": [0.49, 0.51, 0.51, 0.5], "Γ": [1.58]}, "splitting_of_top_two_valence_bands_from_its_parents_under_this_strain_eV": 0.0, "small_cells_own_highest_level_above_the_valence_edge_eV": 0.008, "structure_before_relaxing": {"cell_A": [[7.826, 0.0, 0.0], [0.0, 7.826, 0.0], [0.0, 0.0, 11.068]], "symbols": ["Ge", "Si", "Si", "Ge", "Ge", "Si", "Ge", "Si", "Ge", "Si", "Si", "Si", "Si", "Si", "Ge", "Ge", "Si", "Ge", "Si", "Si", "Si", "Ge", "Ge", "Ge", "Si", "Ge", "Si", "Ge", "Si", "Ge", "Ge", "Si"], "positions_A": [[0.0, 0.0, 0.692], [1.957, 0.0, 2.075], [1.957, 1.957, 3.459], [0.0, 1.957, 4.842], [0.0, 0.0, 6.226], [1.957, 0.0, 7.609], [1.957, 1.957, 8.993], [0.0, 1.957, 10.376], [0.0, 3.913, 0.692], [1.957, 3.913, 2.075], [1.957, 5.87, 3.459], [0.0, 5.87, 4.842], [0.0, 3.913, 6.226], [1.957, 3.913, 7.609], [1.957, 5.87, 8.993], [0.0, 5.87, 10.376], [3.913, 0.0, 0.692], [5.87, 0.0, 2.075], [5.87, 1.957, 3.459], [3.913, 1.957, 4.842], [3.913, 0.0, 6.226], [5.87, 0.0, 7.609], [5.87, 1.957, 8.993], [3.913, 1.957, 10.376], [3.913, 3.913, 0.692], [5.87, 3.913, 2.075], [5.87, 5.87, 3.459], [3.913, 5.87, 4.842], [3.913, 3.913, 6.226], [5.87, 3.913, 7.609], [5.87, 5.87, 8.993], [3.913, 5.87, 10.376]]}, "structure_after_relaxing": {"cell_A": [[7.826, 0.0, 0.0], [0.0, 7.826, 0.0], [0.0, 0.0, 11.043]], "symbols": ["Ge", "Si", "Si", "Ge", "Ge", "Si", "Ge", "Si", "Ge", "Si", "Si", "Si", "Si", "Si", "Ge", "Ge", "Si", "Ge", "Si", "Si", "Si", "Ge", "Ge", "Ge", "Si", "Ge", "Si", "Ge", "Si", "Ge", "Ge", "Si"], "positions_A": [[0.03, 0.031, 0.712], [1.982, -0.001, 2.101], [1.997, 1.96, 3.43], [0.015, 1.983, 4.798], [0.031, -0.03, 6.19], [1.986, 0.001, 7.567], [1.938, 1.961, 8.938], [0.017, 1.957, 10.351], [0.031, 3.883, 0.711], [1.986, 3.913, 2.096], [1.941, 5.865, 3.43], [0.015, 5.844, 4.799], [0.03, 3.941, 6.189], [1.961, 3.914, 7.545], [2.0, 5.866, 8.937], [0.017, 5.87, 10.351], [3.883, -0.029, 0.713], [5.843, -0.001, 2.103], [5.831, 1.96, 3.482], [3.898, 1.958, 4.832], [3.884, 0.028, 6.191], [5.84, 0.001, 7.568], [5.887, 1.962, 8.997], [3.895, 1.96, 10.402], [3.883, 3.942, 0.712], [5.838, 3.913, 2.097], [5.886, 5.865, 3.483], [3.898, 5.869, 4.833], [3.884, 3.886, 6.191], [5.866, 3.913, 7.544], [5.827, 5.865, 8.996], [3.895, 5.866, 10.4]]}}, "second_layer": {"material": "Si0.84375Ge0.15625", "cell": "one special quasirandom structure of 32 atoms", "unstrained_a_by_Vegards_law_A": 5.466, "mean_strain_in_plane_percent": 1.24, "strain_along_growth_axis_percent": -1.09, "mean_tensile_stress_in_plane_GPa": 2.3, "mean_bond_lengths_A": {"Ge–Ge": 2.446, "Si–Ge": 2.401, "Si–Si": 2.367}, "band_gap_eV": {"HSE06": 0.879, "HSE06 with spin–orbit coupling": 0.87}, "HSE06_valleys_above_conduction_edge_eV": {"Δ": [0.22, 0.21, 0.0], "X": [0.3, 0.3, 0.13], "L": [0.93, 0.93, 0.93, 0.93], "Γ": [2.2]}, "splitting_of_top_two_valence_bands_from_its_parents_under_this_strain_eV": 0.137, "small_cells_own_highest_level_above_the_valence_edge_eV": 0.002, "structure_before_relaxing": {"cell_A": [[7.826, 0.0, 0.0], [0.0, 7.826, 0.0], [0.0, 0.0, 10.806]], "symbols": ["Si", "Si", "Si", "Si", "Si", "Si", "Si", "Si", "Si", "Si", "Si", "Ge", "Si", "Si", "Si", "Ge", "Ge", "Si", "Si", "Si", "Si", "Si", "Si", "Si", "Si", "Ge", "Si", "Si", "Si", "Si", "Si", "Ge"], "positions_A": [[0.0, 0.0, 0.675], [1.957, 0.0, 2.026], [1.957, 1.957, 3.377], [0.0, 1.957, 4.727], [0.0, 0.0, 6.078], [1.957, 0.0, 7.429], [1.957, 1.957, 8.78], [0.0, 1.957, 10.13], [0.0, 3.913, 0.675], [1.957, 3.913, 2.026], [1.957, 5.87, 3.377], [0.0, 5.87, 4.727], [0.0, 3.913, 6.078], [1.957, 3.913, 7.429], [1.957, 5.87, 8.78], [0.0, 5.87, 10.13], [3.913, 0.0, 0.675], [5.87, 0.0, 2.026], [5.87, 1.957, 3.377], [3.913, 1.957, 4.727], [3.913, 0.0, 6.078], [5.87, 0.0, 7.429], [5.87, 1.957, 8.78], [3.913, 1.957, 10.13], [3.913, 3.913, 0.675], [5.87, 3.913, 2.026], [5.87, 5.87, 3.377], [3.913, 5.87, 4.727], [3.913, 3.913, 6.078], [5.87, 3.913, 7.429], [5.87, 5.87, 8.78], [3.913, 5.87, 10.13]]}, "structure_after_relaxing": {"cell_A": [[7.826, 0.0, 0.0], [0.0, 7.826, 0.0], [0.0, 0.0, 10.813]], "symbols": ["Si", "Si", "Si", "Si", "Si", "Si", "Si", "Si", "Si", "Si", "Si", "Ge", "Si", "Si", "Si", "Ge", "Ge", "Si", "Si", "Si", "Si", "Si", "Si", "Si", "Si", "Ge", "Si", "Si", "Si", "Si", "Si", "Ge"], "positions_A": [[0.001, 0.025, 0.697], [1.936, 0.01, 2.053], [1.953, 1.959, 3.395], [0.003, 1.956, 4.743], [0.003, 0.028, 6.104], [1.96, 0.011, 7.43], [1.957, 1.957, 8.782], [0.004, 1.954, 10.135], [0.024, 3.889, 0.675], [1.96, 3.901, 2.031], [1.977, 5.867, 3.363], [0.004, 5.87, 4.741], [-0.0, 3.886, 6.097], [1.956, 3.903, 7.423], [1.952, 5.87, 8.735], [0.004, 5.873, 10.133], [3.913, 0.03, 0.692], [5.891, 0.01, 2.054], [5.873, 1.935, 3.415], [3.91, 1.952, 4.736], [3.91, 0.004, 6.082], [5.866, 0.011, 7.43], [5.87, 1.961, 8.788], [3.909, 1.978, 10.113], [3.889, 3.884, 0.669], [5.866, 3.901, 2.032], [5.85, 5.89, 3.383], [3.91, 5.874, 4.733], [3.913, 3.909, 6.076], [5.87, 3.903, 7.424], [5.874, 5.866, 8.741], [3.909, 5.847, 10.109]]}}, "superlattice_before_relaxing": {"cell_A": [[7.826, 0.0, 0.0], [0.0, 7.826, 0.0], [0.0, 0.0, 32.784]], "symbols": ["Ge", "Si", "Si", "Ge", "Ge", "Si", "Ge", "Si", "Ge", "Si", "Si", "Si", "Si", "Si", "Ge", "Ge", "Si", "Ge", "Si", "Si", "Si", "Ge", "Ge", "Ge", "Si", "Ge", "Si", "Ge", "Si", "Ge", "Ge", "Si", "Ge", "Si", "Si", "Ge", "Ge", "Si", "Si", "Si", "Si", "Ge", "Si", "Si", "Si", "Ge", "Si", "Ge", "Si", "Si", "Si", "Si", "Si", "Si", "Si", "Si", "Si", "Si", "Si", "Ge", "Si", "Si", "Si", "Ge", "Ge", "Si", "Si", "Si", "Si", "Si", "Si", "Si", "Si", "Ge", "Si", "Si", "Si", "Si", "Si", "Ge", "Si", "Si", "Si", "Si", "Si", "Si", "Si", "Ge", "Ge", "Si", "Si", "Si", "Si", "Ge", "Si", "Si"], "positions_A": [[0.03, 0.031, 0.712], [1.982, 7.825, 2.101], [1.997, 1.96, 3.43], [0.015, 1.983, 4.798], [0.031, 7.797, 6.19], [1.986, 0.001, 7.567], [1.938, 1.961, 8.938], [0.017, 1.957, 10.351], [0.031, 3.883, 0.711], [1.986, 3.913, 2.096], [1.941, 5.865, 3.43], [0.015, 5.844, 4.799], [0.03, 3.941, 6.189], [1.961, 3.914, 7.545], [2.0, 5.866, 8.937], [0.017, 5.87, 10.351], [3.883, 7.798, 0.713], [5.843, 7.825, 2.103], [5.831, 1.96, 3.482], [3.898, 1.958, 4.832], [3.884, 0.028, 6.191], [5.84, 0.001, 7.568], [5.887, 1.962, 8.997], [3.895, 1.96, 10.402], [3.883, 3.942, 0.712], [5.838, 3.913, 2.097], [5.886, 5.865, 3.483], [3.898, 5.869, 4.833], [3.884, 3.886, 6.191], [5.866, 3.913, 7.544], [5.827, 5.865, 8.996], [3.895, 5.866, 10.4], [0.03, 0.031, 11.755], [1.982, 7.825, 13.144], [1.997, 1.96, 14.473], [0.015, 1.983, 15.841], [0.031, 3.883, 11.754], [1.986, 3.913, 13.139], [1.941, 5.865, 14.473], [0.015, 5.844, 15.842], [3.883, 7.798, 11.756], [5.843, 7.825, 13.146], [5.831, 1.96, 14.525], [3.898, 1.958, 15.875], [3.883, 3.942, 11.755], [5.838, 3.913, 13.14], [5.886, 5.865, 14.526], [3.898, 5.869, 15.876], [0.001, 0.025, 17.262], [1.936, 0.01, 18.617], [1.953, 1.959, 19.959], [0.003, 1.956, 21.307], [0.003, 0.028, 22.668], [1.96, 0.011, 23.994], [1.957, 1.957, 25.347], [0.004, 1.954, 26.7], [0.024, 3.889, 17.24], [1.96, 3.901, 18.595], [1.977, 5.867, 19.927], [0.004, 5.87, 21.305], [7.826, 3.886, 22.661], [1.956, 3.903, 23.988], [1.952, 5.87, 25.3], [0.004, 5.873, 26.697], [3.913, 0.03, 17.256], [5.891, 0.01, 18.618], [5.873, 1.935, 19.98], [3.91, 1.952, 21.3], [3.91, 0.004, 22.647], [5.866, 0.011, 23.995], [5.87, 1.961, 25.353], [3.909, 1.978, 26.678], [3.889, 3.884, 17.234], [5.866, 3.901, 18.596], [5.85, 5.89, 19.948], [3.91, 5.874, 21.298], [3.913, 3.909, 22.64], [5.87, 3.903, 23.988], [5.874, 5.866, 25.306], [3.909, 5.847, 26.674], [0.001, 0.025, 28.075], [1.936, 0.01, 29.43], [1.953, 1.959, 30.772], [0.003, 1.956, 32.12], [0.024, 3.889, 28.053], [1.96, 3.901, 29.409], [1.977, 5.867, 30.741], [0.004, 5.87, 32.119], [3.913, 0.03, 28.07], [5.891, 0.01, 29.431], [5.873, 1.935, 30.793], [3.91, 1.952, 32.114], [3.889, 3.884, 28.047], [5.866, 3.901, 29.41], [5.85, 5.89, 30.761], [3.91, 5.874, 32.111]]}, "superlattice_after_relaxing": {"cell_A": [[7.826, 0.0, 0.0], [0.0, 7.826, 0.0], [0.0, 0.0, 32.784]], "symbols": ["Ge", "Si", "Si", "Ge", "Ge", "Si", "Ge", "Si", "Ge", "Si", "Si", "Si", "Si", "Si", "Ge", "Ge", "Si", "Ge", "Si", "Si", "Si", "Ge", "Ge", "Ge", "Si", "Ge", "Si", "Ge", "Si", "Ge", "Ge", "Si", "Ge", "Si", "Si", "Ge", "Ge", "Si", "Si", "Si", "Si", "Ge", "Si", "Si", "Si", "Ge", "Si", "Ge", "Si", "Si", "Si", "Si", "Si", "Si", "Si", "Si", "Si", "Si", "Si", "Ge", "Si", "Si", "Si", "Ge", "Ge", "Si", "Si", "Si", "Si", "Si", "Si", "Si", "Si", "Ge", "Si", "Si", "Si", "Si", "Si", "Ge", "Si", "Si", "Si", "Si", "Si", "Si", "Si", "Ge", "Ge", "Si", "Si", "Si", "Si", "Ge", "Si", "Si"], "positions_A": [[0.031, 0.029, 0.722], [1.988, 7.827, 2.099], [2.0, 1.962, 3.426], [0.016, 1.984, 4.793], [0.031, 7.794, 6.183], [1.986, 0.0, 7.564], [1.938, 1.961, 8.938], [0.018, 1.956, 10.353], [0.024, 3.882, 0.723], [1.996, 3.91, 2.081], [1.948, 5.862, 3.42], [0.016, 5.841, 4.786], [0.03, 3.943, 6.184], [1.961, 3.914, 7.543], [2.001, 5.866, 8.938], [0.017, 5.872, 10.351], [3.883, 7.818, 0.7], [5.838, 7.827, 2.103], [5.828, 1.96, 3.483], [3.897, 1.958, 4.832], [3.883, 0.028, 6.189], [5.839, 0.0, 7.566], [5.888, 1.962, 8.998], [3.894, 1.963, 10.409], [3.889, 3.919, 0.678], [5.828, 3.91, 2.094], [5.879, 5.864, 3.477], [3.897, 5.868, 4.832], [3.884, 3.885, 6.19], [5.866, 3.914, 7.544], [5.826, 5.865, 8.999], [3.894, 5.864, 10.408], [0.031, 0.031, 11.759], [1.982, 7.826, 13.15], [1.99, 1.955, 14.484], [0.013, 1.952, 15.868], [0.034, 3.884, 11.753], [1.975, 3.915, 13.156], [1.931, 5.873, 14.487], [0.013, 5.875, 15.879], [3.883, 7.798, 11.762], [5.843, 7.826, 13.152], [5.839, 1.961, 14.53], [3.902, 1.978, 15.863], [3.881, 3.943, 11.775], [5.851, 3.915, 13.146], [5.898, 5.867, 14.533], [3.902, 5.849, 15.861], [0.006, -0.023, 17.255], [1.934, 0.002, 18.62], [1.947, 1.959, 19.952], [0.002, 1.957, 21.305], [0.003, 0.029, 22.666], [1.959, 0.013, 23.992], [1.955, 1.957, 25.347], [0.002, 1.954, 26.702], [0.031, 3.936, 17.23], [1.958, 3.91, 18.597], [1.981, 5.867, 19.937], [0.002, 5.87, 21.306], [7.825, 3.885, 22.66], [1.955, 3.901, 23.986], [1.951, 5.87, 25.298], [0.002, 5.873, 26.7], [3.908, 0.029, 17.258], [5.893, 0.002, 18.612], [5.88, 1.936, 19.966], [3.911, 1.953, 21.288], [3.91, 0.008, 22.645], [5.867, 0.013, 23.993], [5.871, 1.961, 25.351], [3.911, 1.977, 26.673], [3.883, 3.887, 17.232], [5.869, 3.91, 18.587], [5.846, 5.89, 19.951], [3.911, 5.874, 21.305], [3.914, 3.906, 22.638], [5.871, 3.901, 23.986], [5.875, 5.866, 25.302], [3.911, 5.847, 26.669], [-0.002, 0.026, 28.08], [1.94, 0.011, 29.425], [1.962, 1.958, 30.77], [0.01, 1.957, 32.102], [0.021, 3.887, 28.059], [1.965, 3.9, 29.404], [1.982, 5.866, 30.731], [0.011, 5.867, 32.098], [3.915, 0.03, 28.065], [5.886, 0.011, 29.439], [5.863, 1.934, 30.808], [3.9, 1.948, 32.143], [3.89, 3.884, 28.041], [5.859, 3.899, 29.417], [5.843, 5.89, 30.769], [3.9, 5.876, 32.119]]}, "run_times": ["r²SCAN+rVV10 relaxation of a strained layer in VASP, 2 runs (32 atoms): 707 to 1,264 s each on 16 vCPUs (AMD EPYC, Intel Xeon).", "r²SCAN and HSE06 levels of a strained layer in VASP, 2 runs (32 atoms): 500 to 1,231 s each on 16 vCPUs (Intel Xeon).", "r²SCAN levels of a strained layer, without and with spin–orbit coupling, in VASP, 2 runs (32 atoms): 553 to 592 s each on 16 vCPUs (Intel Xeon).", "r²SCAN relaxation of the superlattice in VASP (96 atoms): 1,064 s on 60 vCPUs (AMD EPYC)."]}